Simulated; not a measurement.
{"title": "Selective deposition: HfCp₂Me₂ [bis(cyclopentadienyl)dimethylhafnium] on a layer of the inhibitor EtOH [ethanol] on bare Cu(111)", "layer": {"each_molecule_binds_by": "EtOH → C₂H₅O* + ½ H₂", "molecules_in_the_full_cell": 7, "molecules_per_nm2": 4.7, "note": "The layer is taken as given here, whether or not it would form and last at a process's temperature."}, "notation": "A star marks what is bound to the surface, and an inhibitor's group is written as its formula in square brackets.", "series": [{"series": "Selective deposition: HfCp₂Me₂ [bis(cyclopentadienyl)dimethylhafnium] on a layer of EtOH [ethanol] on each surface", "what_changes": "the surface"}, {"series": "Selective deposition: each precursor on a layer of EtOH [ethanol] on bare Cu(111)", "what_changes": "the precursor"}, {"series": "Selective deposition: HfCp₂Me₂ [bis(cyclopentadienyl)dimethylhafnium] on a layer of each inhibitor on bare Cu(111)", "what_changes": "the inhibitor"}], "method": {"slab": "The slab was cut from the bulk crystal, with 4 atomic layers. The lowest 2 are held at the bulk's places. Its pattern was then repeated in a wider cell. Learned potentials proposed the layer's packing. For this record DFT relaxed all but the 54 held atoms of the slab's 164 (Cu₁₀₈C₁₄H₃₅O₇), in a periodic cell of 13.08 by 13.08 Å at 120° (1.48 nm²) that is 30 Å high. Those atoms and that height are the full layer's.", "dft": "Plane-wave PAW DFT, with a cutoff of 540 eV (around which the plane waves fade out), a 2×2 mesh of k-points shifted from Γ by 0.5 and 0.5 of a step, Gaussian smearing of 0.2 eV and a dipole correction. Each gas is one molecule in a box, at the same cutoff. Structures were converged on r²SCAN+rVV10's own forces, to 0.05 eV/Å, or at worst 0.1, unless a doubt says otherwise, by our optimiser, in which a learned potential only chooses the next point. Each energy is then a single point with a search for lower electronic states, magnetic ones included. The values in optB88-vdW and rev-vdW-DF2 are such single points on r²SCAN+rVV10's structures, and not those methods' own minima or saddles.", "search": "The structures were proposed by the potential PET-MAD (PET-MAD-S 1.6, learned from r²SCAN without spin), with D3(BJ) added. For binding, the whole precursor was dropped on the layer from up to 28 starts, and the lowest were briefly annealed with the layer. A reaction's own start counts as bound too, unless the potential's way in to it has a hump that would hinder it. A lower start behind such a hump is noted, or listed as a reaction if it binds by over 1.8 eV. Each search's energies count from the lowest, in DFT, of a few forms of the layer alone, among them any lower one that it had itself made. These reactions were searched, unless a note says otherwise: up to three sorts with the face itself, at the roomiest places that the layer leaves, and the likeliest of a few sorts of attack on the inhibitor. For each, the precursor was lowered into the layer from up to 28 starts, held with its bonds half made, and annealed. The lowest structures were climbed to saddles, or scanned along those bonds. Where the top was low, the precursor was also drawn back out by stages, to look for a higher point on its way in. DFT then converged the best path's top and its products, but didn't follow the path between them. A saddle has a negative curvature in DFT along the reacting bonds, and may have soft unstable motions besides. Where none was reached, the top is a structure that springs held, without the springs' energy, which can lie above or below the true saddle. Where the way in has a top too, the values are for the one whose free energy at 500 K is estimated to be higher, and each rate takes whichever is higher by its own method and temperature. A second learned potential also annealed some of the best structures, and its structure is used where DFT found that clearly lower. A lower pose or path, or another reaction altogether, may exist.", "states": "All of these are r²SCAN+rVV10's, unless a key names another method. An atom's number is its place in the cell, and a bonded neighbour is any atom within about 1.3 times the sum of the covalent radii, which at a saddle can be a mere contact. Energies count from the surface before the step, with any arriving gas far away. The dipole is the whole cell's, and is positive where its positive end is on top. The room above a site is the mean distance to the inhibitors' nearest heavy atom from points 1.5, 3 and 4.5 Å above it, each counted up to 6 Å. Positions are those of the precursor and the atoms that hold it, with the vacuum along +z.", "rates": "Rates are by transition-state theory, from each named method's energies on r²SCAN+rVV10's structures, with a value for each temperature. The spread is the range of the methods' logarithms. rev-vdW-DF2 and optB88-vdW are close kin, so their agreement shows little. Gases are ideal, with their translation, rigid rotation, symmetry number and spin. Estimated vibrations come from a rule of ours, which turns a gas's rigid motions into soft vibrations and is fitted to calculated ones, so their prefactors are only typical ones. On 919 calculated states, most of them outside that fit, it misses the free energy's thermal part by 12% on average (about 13-fold in a rate at 280 °C), and by far more with bulky ligands, so it's shifted to match a like calculated state where there is one. For a bulky precursor that is bonded or reacting on an insulator's layer, that shift instead comes from fits of ours to how tightly its structure is held, made on about 4,000 calculated states. With each face left out in turn, they miss those states' thermal part by 5% on average (about threefold in a rate at 250 °C). They're less sure in the most crowded states, and at a top that is no saddle. On a conductor's layer the same fits are used, and are less sure, since they were made on insulators. They're corrected there by half of their mean miss on the clean face, for that precursor or else for others. Every site is taken to cover 0.2 nm², to match the calculated one, to ignore its neighbours and to trap each molecule that strikes it while it's empty. Desorption follows from that by detailed balance. “At once” marks a constant over kT/h, about 10¹³ s⁻¹, where this theory fails and no spread is given. A reaction's rate is how fast an unreacted site is converted for good, if that were its only reaction. A product can fall back until its by-product leaves, or until a further step uses it up, which is assumed to take a second. Only the time that a site spends unreacted is counted, so a rate can exceed that step's. The rate includes the wait for a molecule, so it can't exceed the collisions, and methods that all reach that limit may still differ on the barrier. Tunnelling, other conformers and a weakly bound molecule's free gliding are left out, so the spread isn't the whole error. These are single steps on an ideal face, and not rates of growth."}, "known_errors": ["This method's transition states missed our check against measurements: r²SCAN+rVV10 put 18 of 19, mostly of small molecules on silicon and metals, lower against the gas than experiments do, and was off by 0.38 eV on average (76% of their mean size, or 3.7 decades in a rate at 250 °C), and rev-vdW-DF2 by 0.30 eV (59%). A second check judged r²SCAN+rVV10's mean errors by pass marks that we fixed beforehand. Its measurements are mostly of small molecules, and its desorptions mostly of weakly bound ones, near 200 K. The 55 free-energy barriers to desorption from metals were 22% off, mostly too high, which passes, but is no better than guessing one value for all (rev-vdW-DF2 was 30% off, mostly too low, and misses). Without Au and Ag r²SCAN+rVV10's error is 32%, which would miss. The 31 on bare oxides and graphite were 18% off, which passes (rev-vdW-DF2 was 29% off, and misses). The 20 prefactors of desorption were 1.5 decades off, mostly too high, which only just passes, but is no better than guessing one value for all. The 16 free-energy barriers to a first reaction on metals were 26% off, mostly too low, which misses (rev-vdW-DF2 was 26% off, mostly too low, and misses). The 14 free-energy barriers to a layer's decomposition on metals were 51% off, mostly too high, which misses, and is no better than guessing one value for all (rev-vdW-DF2 was 50% off, and misses). The worst was four times too high, in a perfect layer that left its fragments no free site, and 3 more layers gave no value. The 10 chances that a precursor reacts at a collision were 4.2 decades off, too high in 8, which misses, and is no better than guessing one value for all (rev-vdW-DF2 was 4.0 decades off, too high in 8, and misses). About half of those references are our estimates from the dose that saturates a face, whereas the calculation is for its best site. The 12 chances that H₂ or CH₄ reacts at a collision with a metal were 1.6 decades off, too high in 12, which passes (rev-vdW-DF2 was 1.0 decades off, too high in 10, and passes). The 43 full layers' densities were 27% off, which misses. On metals the outcome was right for 42 of 43 molecules that react on heating, and 18 of 27 that leave whole, which misses. Another 5 of its slowest cases hadn't ended. No rate was checked for a precursor of Mo, Ru or Hf, on a native oxide, or for any precursor on a layer.", "The layer is one packing in a small periodic cell, on an ideal slab, and a missing molecule repeats in every cell. A real layer has a range of gaps, and boundaries and dirt, and can spread aside to make room. A co-reactant can also change it, as by hydrolysing a silane's remaining ligands. So these numbers don't say whether a real film grows. No barrier in a layer has been checked against a measurement.", "Forty cases on layers were searched again, from another seed and with twice the effort. In r²SCAN+rVV10, 76 bound states moved by 0.06 eV on average (5% of the binding), and three were lower by 0.2 to 0.9 eV. 126 reactions' tops moved by 0.15 eV (13% of their mean distance from the gas's level): 12 were lower by 0.2 to 1.3 eV, and 14 higher by 0.2 to 1.0. So the fastest rate at 250 °C moved over a hundredfold on 17 of 75 faces. Both searches share their potentials and their rules for sites, and can miss the same path.", "Outside the rates, energies are electronic ones, extrapolated to no smearing, with no zero-point, thermal or entropy terms and no spin–orbit coupling. They hold for this slab and coverage, and the slab's size wasn't varied for this case.", "These are calculated steps on ideal slabs, and no forecast of whether or where a film grows, even where the methods agree. A rule that we built on such steps called 22 of 50 published cases of selective deposition rightly (44%), where always saying “no selectivity” gets 25."], "on_the_full_layer": {"the_layer_alone": {"room_above_the_roomiest_site_Å": 2.2, "work_function_eV": 3.2, "dipole_e_Å": 1.43}, "binding": {"value": {"quantity": "adsorption energy of the whole precursor, which is negative where it binds", "eV": {"r²SCAN+rVV10": -0.58, "optB88-vdW": -0.73, "rev-vdW-DF2": -0.49}, "agreement": "The slab's 3 methods with dispersion agree on the sign, and span 0.24 eV, or 41% of r²SCAN+rVV10's value."}, "held_by": "no bond or hydrogen bond, going by distances", "shortest_distances_Å": {"its H to an inhibitor's H": 2.12}, "height_of_its_Hf_above_the_undisturbed_layer's_highest_heavy_atom_Å": 3.8, "bader_charge_of_the_bound_molecule_e": -0.01}, "reactions": [{"sort": "a reaction in which its Hf–C bond parts", "equation": "HfCp₂Me₂ → HfC₁₁H₁₃* + CH₃*", "outcome": "Its products didn't keep their bonds as DFT relaxed them."}, {"sort": "scission of its Hf–Me bond", "equation": "HfCp₂Me₂ → Hf(C₅H₅)₂Me* + Me*", "outcome": "Its products didn't keep their bonds as DFT relaxed them."}, {"sort": "an attack at the O that anchors the inhibitor, with a ligand going to the face's Cu", "equation": "[C₂H₅O]* + HfCp₂Me₂ → Me* + [C₂H₅O]Hf(C₅H₅)₂Me"}], "not_searched": ["The clean face's reaction HfCp₂Me₂ → C₁₂H₁₅Hf* + H*, by C–H scission wasn't searched here.", "The clean face's reaction HfCp₂Me₂ → Hf(C₅H₅)Me₂* + C₅H₅* wasn't searched here."], "rates": {"celsius": [150, 250, 350], "gas_pressure_Pa": 10, "log10_collisions_with_a_site_per_second": [4.1, 4.1, 4.1], "the_whole_molecule": {"vibrations": "estimated", "entropy_of_adsorption_J_per_mol_K_at_250_C_and_1_bar": -190, "desorption": {"log10_rate_constant_per_second": {"r²SCAN+rVV10": [12.2, "at once", "at once"], "rev-vdW-DF2": ["at once", "at once", "at once"], "optB88-vdW": [10.4, 11.9, 12.8]}}, "log10_share_of_sites_taken_if_it_did_not_react": {"r²SCAN+rVV10": [-8.1, -9.2, -10.0], "rev-vdW-DF2": [-9.1, -10.1, -10.7], "optB88-vdW": [-6.3, -7.8, -8.7], "spread": [2.8, 2.3, 2.0]}}, "reactions": [{"equation": "[C₂H₅O]* + HfCp₂Me₂ → Me* + [C₂H₅O]Hf(C₅H₅)₂Me, where the inhibitor's group is in square brackets", "vibrations": "estimated", "over_its_transition_state_from_the_bound_molecule": {"log10_prefactor_per_second_at_250_C": 10.8, "arrhenius_activation_energy_eV_at_250_C": {"r²SCAN+rVV10": 0.98, "rev-vdW-DF2": 1.08, "optB88-vdW": 0.98}, "log10_rate_constant_per_second": {"r²SCAN+rVV10": [-0.8, 1.4, 2.9], "rev-vdW-DF2": [-2.0, 0.4, 2.1], "optB88-vdW": [-0.8, 1.4, 2.9], "spread": [1.2, 1.0, 0.8]}}, "log10_reverse_rate_constant_per_second": {"r²SCAN+rVV10": [-10.0, -5.9, -3.1], "rev-vdW-DF2": [-10.1, -5.9, -3.1], "optB88-vdW": [-9.7, -5.6, -2.9], "spread": [0.4, 0.3, 0.2]}, "log10_chance_that_a_colliding_molecule_reacts_before_it_leaves": {"r²SCAN+rVV10": [-13.0, -11.9, -11.1], "rev-vdW-DF2": [-15.3, -13.7, -12.6], "optB88-vdW": [-11.2, -10.5, -9.9], "spread": [4.1, 3.2, 2.7]}, "log10_rate_per_site_per_second": {"r²SCAN+rVV10": [-8.9, -7.8, -7.0], "rev-vdW-DF2": [-11.2, -9.6, -8.6], "optB88-vdW": [-7.1, -6.4, -5.8], "spread": [4.1, 3.2, 2.8]}}]}}, "on_the_layer_with_one_molecule_missing": {"the_layer_alone": {"room_above_the_roomiest_site_Å": 3.0, "work_function_eV": 3.3, "dipole_e_Å": 1.35}, "binding": {"doubts": ["Some of these results are doubtful; see the notes after them."], "value": {"quantity": "adsorption energy of the whole precursor, which is negative where it binds", "eV": {"r²SCAN+rVV10": -0.72, "optB88-vdW": -0.86, "rev-vdW-DF2": -0.54}, "agreement": "The slab's 3 methods with dispersion agree on the sign, and span 0.32 eV, or 44% of r²SCAN+rVV10's value."}, "held_by": "no bond or hydrogen bond, going by distances", "shortest_distances_Å": {"its C to the face's Cu": 2.95}, "height_of_its_Hf_above_the_undisturbed_layer's_highest_heavy_atom_Å": 1.9, "bader_charge_of_the_bound_molecule_e": -0.02, "notes_on_the_results": {"doubts": ["The search moved inhibitors by up to 2.5 Å across the face, and the energies include that. No barrier to those moves was calculated, so the layer may block more than this shows."]}}, "reactions": [{"sort": "a reaction in which its Hf–C bond parts", "equation": "HfCp₂Me₂ → HfC₁₁H₁₃* + CH₃*"}, {"sort": "scission of its Hf–Me bond", "equation": "HfCp₂Me₂ → Hf(C₅H₅)₂Me* + Me*", "outcome": "Its products didn't keep their bonds as DFT relaxed them."}, {"sort": "an attack at the O that anchors the inhibitor, with a ligand going to the face's Cu", "equation": "[C₂H₅O]* + HfCp₂Me₂ → Me* + [C₂H₅O]Hf(C₅H₅)₂Me", "outcome": "DFT converged a saddle. On the way in between the inhibitors, the potential found no hump that lay above both its own top of the reaction and a level 1.1 eV under the gas.", "doubts": ["Some of these results are doubtful; see the notes after them."], "values": [{"quantity": "energy of the saddle, from the layer and the gas apart", "eV": {"r²SCAN+rVV10": 0.17, "optB88-vdW": 0.03, "rev-vdW-DF2": 0.34}, "agreement": "The slab's 3 methods with dispersion agree on the sign, and span 0.31 eV, or 182% of r²SCAN+rVV10's value."}, {"quantity": "barrier, from the bound precursor to the saddle", "eV": {"r²SCAN+rVV10": 0.89, "optB88-vdW": 0.89, "rev-vdW-DF2": 0.89}, "agreement": "The slab's 3 methods with dispersion span 0.00 eV, or 0% of r²SCAN+rVV10's value."}, {"quantity": "reaction energy with all the products on the surface, from the layer and the gas apart", "eV": {"r²SCAN+rVV10": -1.37, "optB88-vdW": -1.55, "rev-vdW-DF2": -1.28}, "agreement": "The slab's 3 methods with dispersion agree on the sign, and span 0.27 eV, or 20% of r²SCAN+rVV10's value."}, {"quantity": "reaction energy with its last product in the gas, from the layer and the gas apart", "eV": {"r²SCAN+rVV10": -0.66, "optB88-vdW": -0.64, "rev-vdW-DF2": -0.73}, "agreement": "The slab's 3 methods with dispersion agree on the sign, and span 0.09 eV, or 14% of r²SCAN+rVV10's value."}], "states": [{"state": "the reaction's top", "energy_eV": 0.17, "lengths_Å": {"Hf157–O135": 2.68, "Hf157–C178": 2.34, "C178–Cu102": 2.38}, "height_of_its_Hf_above_the_undisturbed_layer's_highest_heavy_atom_Å": 1.2, "bonded_neighbours_Å": {"Cu102": "C178 2.38, 9 Cu at 2.46 to 2.56", "O135": "C134 1.40, Cu98 2.13, Hf157 2.68", "Hf157": "12 C at 2.30 to 2.57, O135 2.68", "C178": "H181 1.09, H180 1.10, H179 1.10, Hf157 2.34, Cu102 2.38"}, "bader_charges_e": {"Cu102": 0.11, "O135": -1.17, "Hf157": 2.2, "C178": -0.44}, "work_function_eV": 3.55, "dipole_e_Å": 1.15}, {"state": "the products on the surface", "energy_eV": -1.37, "lengths_Å": {"Hf157–O135": 1.93, "Hf157–C178": 4.18, "C178–Cu102": 2.07}, "height_of_its_Hf_above_the_undisturbed_layer's_highest_heavy_atom_Å": 2.5, "bonded_neighbours_Å": {"Cu102": "C178 2.07, 9 Cu at 2.44 to 2.56", "O135": "C134 1.40, Hf157 1.93", "Hf157": "O135 1.93, 11 C at 2.25 to 2.55", "C178": "H181 1.09, H179 1.10, H180 1.10, Cu102 2.07, Cu97 2.29"}, "bader_charges_e": {"Cu102": 0.15, "O135": -1.23, "Hf157": 2.28, "C178": -0.37}, "work_function_eV": 3.63, "dipole_e_Å": 1.09}, {"state": "the surface without what leaves", "energy_eV": -0.66, "lengths_Å": {"C178–Cu102": 2.19}, "bonded_neighbours_Å": {"Cu102": "C178 2.19, 9 Cu at 2.46 to 2.56", "C178": "H179 1.10, H180 1.10, H181 1.10, Cu102 2.19, Cu97 2.21, Cu98 2.24"}, "bader_charges_e": {"Cu102": 0.14, "C178": -0.4}, "work_function_eV": 3.38, "dipole_e_Å": 1.29}], "positions_Å": {"the reaction's top": "Cu98 2.90 12.58 12.49; Cu102 2.86 10.05 12.17; C134 4.14 13.62 14.86; O135 3.35 12.50 14.57; Hf157 2.29 11.09 16.58; C158 3.19 9.88 18.65; C159 1.93 9.31 18.39; C160 2.00 8.63 17.16; C161 3.33 8.74 16.67; C162 4.06 9.52 17.58; H163 3.46 10.47 19.51; H164 1.06 9.40 19.02; H165 1.20 8.09 16.68; H166 3.70 8.31 15.75; H167 5.09 9.80 17.50; C168 -0.17 11.09 17.06; C169 0.43 12.02 17.95; C170 0.90 13.11 17.18; C171 0.62 12.84 15.83; C172 -0.04 11.60 15.75; H173 -0.64 10.16 17.34; H174 0.50 11.93 19.02; H175 1.41 13.97 17.57; H176 0.91 13.44 14.98; H177 -0.39 11.12 14.84; C178 2.19 10.14 14.45; H179 3.25 10.01 14.19; H180 1.70 10.98 13.94; H181 1.62 9.21 14.42; C182 3.72 12.54 17.64; H183 3.49 12.52 18.71; H184 3.67 13.58 17.34; H185 4.77 12.23 17.55"}, "notes_on_the_results": {"doubts": ["Its saddle wasn't followed down to the reactants and the products."]}}], "not_searched": ["The clean face's reaction HfCp₂Me₂ → C₁₂H₁₅Hf* + H*, by C–H scission wasn't searched here.", "The clean face's reaction HfCp₂Me₂ → Hf(C₅H₅)Me₂* + C₅H₅* wasn't searched here."], "rates": {"celsius": [150, 250, 350], "gas_pressure_Pa": 10, "log10_collisions_with_a_site_per_second": [4.1, 4.1, 4.1], "the_whole_molecule": {"vibrations": "estimated", "entropy_of_adsorption_J_per_mol_K_at_250_C_and_1_bar": -190, "desorption": {"log10_prefactor_per_second_at_250_C": 17.8, "arrhenius_activation_energy_eV_at_250_C": {"r²SCAN+rVV10": 0.61, "optB88-vdW": 0.75}, "log10_rate_constant_per_second": {"r²SCAN+rVV10": [10.5, 11.9, 12.8], "rev-vdW-DF2": [12.6, "at once", "at once"], "optB88-vdW": [8.9, 10.6, 11.7], "spread": [3.7, null, null]}}, "log10_share_of_sites_taken_if_it_did_not_react": {"r²SCAN+rVV10": [-6.4, -7.8, -8.8], "rev-vdW-DF2": [-8.5, -9.6, -10.2], "optB88-vdW": [-4.7, -6.5, -7.7], "spread": [3.8, 3.1, 2.5]}}, "reactions": [{"equation": "HfCp₂Me₂ → HfC₁₁H₁₃* + CH₃*"}, {"equation": "[C₂H₅O]* + HfCp₂Me₂ → Me* + [C₂H₅O]Hf(C₅H₅)₂Me, where the inhibitor's group is in square brackets", "vibrations": "estimated", "over_its_transition_state_from_the_bound_molecule": {"log10_prefactor_per_second_at_250_C": 10.9, "arrhenius_activation_energy_eV_at_250_C": {"r²SCAN+rVV10": 0.86, "rev-vdW-DF2": 0.85, "optB88-vdW": 0.85}, "log10_rate_constant_per_second": {"r²SCAN+rVV10": [0.7, 2.7, 4.0], "rev-vdW-DF2": [0.8, 2.7, 4.0], "optB88-vdW": [0.8, 2.7, 4.0], "spread": [0.1, 0.0, 0.0]}}, "log10_reverse_rate_constant_per_second": {"r²SCAN+rVV10": [-6.9, -3.4, -1.0], "rev-vdW-DF2": [-7.9, -4.2, -1.7], "optB88-vdW": [-7.3, -3.7, -1.3], "spread": [1.0, 0.8, 0.7]}, "desorption_of_its_by_product": {"log10_prefactor_per_second_at_250_C": 18.7, "arrhenius_activation_energy_eV_at_250_C": {"r²SCAN+rVV10": 0.62, "optB88-vdW": 0.82}, "log10_rate_constant_per_second": {"r²SCAN+rVV10": [11.2, 12.7, "at once"], "rev-vdW-DF2": ["at once", "at once", "at once"], "optB88-vdW": [8.9, 10.8, 12.0]}}, "log10_chance_that_a_colliding_molecule_reacts_before_it_leaves": {"r²SCAN+rVV10": [-9.8, -9.3, -8.9], "rev-vdW-DF2": [-11.9, -10.9, -10.3], "optB88-vdW": [-8.1, -7.9, -7.7], "spread": [3.8, 3.0, 2.6]}, "log10_rate_per_site_per_second_if_it_were_the_only_reaction": {"r²SCAN+rVV10": [-5.6, -5.2, -4.8], "rev-vdW-DF2": [-7.7, -6.8, -6.2], "optB88-vdW": [-3.9, -3.8, -3.6], "spread": [3.8, 3.0, 2.6]}}]}}, "run_times": ["annealing of the layer with the learned potential PET-MAD and D3(BJ), 2 runs (156 to 164 atoms): 412 to 886 s each on 16 vCPUs (AMD EPYC).", "search for the precursor's poses on the layer with the learned potential PET-MAD and D3(BJ), 2 runs (185 to 193 atoms): 1,128 to 1,562 s each on 16 vCPUs (AMD EPYC).", "search for the precursor's reaction in the layer with the learned potential PET-MAD and D3(BJ), 6 runs (185 to 193 atoms): 2,851 to 4,908 s each on 16 vCPUs (AMD EPYC, Intel Xeon).", "r²SCAN+rVV10 relaxation of a molecule in the DFT code, with the learned potential PET-MAD choosing the steps, 3 runs (29 to 33 atoms): 43 to 117 s each on 16 vCPUs (AMD EPYC).", "r²SCAN+rVV10 single point of a molecule in the DFT code, with a search for lower electronic states, 3 runs (29 to 33 atoms): 41 to 115 s each on 16 vCPUs (AMD EPYC, Intel Xeon).", "r²SCAN+rVV10 relaxation, with the learned potential PET-MAD choosing the steps, 22 runs (152 to 193 atoms): 143 to 1,947 s each on 16 vCPUs (AMD EPYC, Intel Xeon).", "anneals by molecular dynamics, and relaxations with a learned potential, and not DFT, 8 runs (185 to 193 atoms): 109 to 186 s each on one shared H100.", "r²SCAN+rVV10 single point, with a search for lower electronic states, 15 runs (152 to 193 atoms): 1,070 to 4,741 s each on 16 vCPUs (AMD EPYC, Intel Xeon).", "r²SCAN+rVV10 search for a saddle in the DFT code, with the learned potential PET-MAD choosing the steps, 8 runs (185 to 193 atoms): 904 to 6,142 s each on 16 vCPUs (AMD EPYC, Intel Xeon).", "rev-vdW-DF2 single point, with a search for lower electronic states, 6 runs (152 to 193 atoms): 686 to 1,616 s each on 16 vCPUs (AMD EPYC, Intel Xeon).", "optB88-vdW single point, with a search for lower electronic states, 6 runs (152 to 193 atoms): 572 to 1,557 s each on 16 vCPUs (AMD EPYC, Intel Xeon).", "rev-vdW-DF2 single point of a molecule in the DFT code, with a search for lower electronic states, 3 runs (29 to 33 atoms): 24 to 38 s each on 16 vCPUs (AMD EPYC, Intel Xeon).", "optB88-vdW single point of a molecule in the DFT code, with a search for lower electronic states, 3 runs (29 to 33 atoms): 27 to 188 s each on 16 vCPUs (AMD EPYC, Intel Xeon).", "a run of the DFT code that needed more memory, 18 runs (185 to 193 atoms): 845 to 3,350 s each on 16 vCPUs (AMD EPYC, Intel Xeon).", "rev-vdW-DF2 single point, with a search for lower electronic states, 9 runs (185 to 193 atoms): 466 to 1,225 s each on 32 vCPUs (AMD EPYC, Intel Xeon).", "optB88-vdW single point, with a search for lower electronic states, 9 runs (185 to 193 atoms): 423 to 877 s each on 32 vCPUs (AMD EPYC, Intel Xeon)."]}